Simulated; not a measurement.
{"formula": "Cs3Rb4KCl8", "space_group": "R-3m", "property": "refractive index and optical absorption", "method": {"name": "r²SCAN+rVV10 by independent particles, moved to HSE06's gap, without excitons, local fields, phonons or spin–orbit coupling", "program": "dft", "known_error": "In our tests on 54 crystals with direct gaps over 1.2 eV, it missed the refractive index measured below the gap by 3% on average, while Abbe numbers were about a quarter too high, and absorption near the edge was often only half the measured."}, "notes": ["The onsets rest on HSE06's gap, which is too narrow in such halides, and leave out excitons, which lower a real edge and so take back part of that error. In our tests on five, that gap lay from 1.5 eV under the measured edge of absorption to 0.3 above it.", "The remaining notes are on the crystal's structure and ground state.", "The gap of a halide in r²SCAN+rVV10 is typically 25 to 35% too narrow, by our tests."], "values": {"refractive_index_at_long_wavelengths": 1.56, "electronic_permittivity": 2.43, "refractive_index_at_589_nm": 1.57, "birefringence_at_long_wavelengths": 0.0, "birefringence_at_589_nm": 0.0, "abbe_number": 50, "onset_of_direct_absorption_at_1_per_μm_eV": 6.29, "onset_above_band_gap_eV": 0.03, "onset_of_direct_absorption_at_10_per_μm_eV": 7.0, "direct_absorption_at_589_nm_per_μm": 0, "efficiency_of_an_ideal_solar_cell_0.5_μm_thick_by_direct_absorption_percent": 0.0}, "structure": {"cell": {"a": 9.415, "c": 23.108}, "sites": [["Cs", "9d", 0.5, 0, 0.5], ["Rb", "3a", 0, 0, 0], ["Rb", "9e", 0.5, 0, 0], ["K", "3b", 0, 0, 0.5], ["Cl", "6c", 0, 0, 0.2558], ["Cl", "18h", 0.1601, 0.8399, 0.5855]], "relaxed_in": "r²SCAN+rVV10", "starting_structure": "a calculated one from the Alexandria database"}, "ground_state": {"method": "r²SCAN+rVV10", "program": "dft", "energy_above_hull_meV_per_atom": 29, "magnetic_order": "none"}, "notes_on_the_results": {"notes": ["Every transition is moved up by 0.82 eV, which makes the least direct gap 6.26 eV, as in HSE06. That is also its band gap. The calculated cell is nearly 4 copies of a smaller one, whose bands it folds together, so the least direct gap here may be an indirect gap of that smaller cell.", "The transition across r²SCAN+rVV10's least direct gap, at Γ in this cell's folded zone, is allowed: its Kane energy 2|p|²/m is 4.26 eV, as a mean over polarisations (4.2 across c and 4.4 along c). That is summed over the 3 transitions within about 0.03 eV of the lowest. Another strong transition lies only 0.07 eV higher, and isn't counted.", "The polarisations' onsets lie close together: their spread, from where one reaches 1 per μm to where all do, is 0.01 eV.", "Up to 13 eV, the mean ε₂, smoothed by 0.1 eV, has peaks of 3.0 at 9.1 eV and 3.4 at 10.6 eV."]}, "run_times": {"this_property": ["HSE06 single point (16 atoms, 2×2×2 k-mesh): 8 s on 16 vCPUs (Intel Xeon).", "r²SCAN+rVV10 single point with independent-particle optics (16 atoms, 3×3×3 k-mesh, 164 bands, k·p interpolation between the k-points): 77 s on 4 vCPUs (Intel Xeon).", "r²SCAN+rVV10 single point with independent-particle optics (16 atoms, 3×3×3 k-mesh, 1 k-point for the optics, 53 empty bands): 51 s on 4 vCPUs (Intel Xeon).", "Together these used 11 vCPU-minutes."]}}